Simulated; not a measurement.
{"step": "AlCl* + H* → Al* + HCl*", "face": "IrAl(110)", "about": "Part of a network of reactions for the thermal atomic layer deposition of IrAl on itself. The slab was cut from the crystal at rev-vdW-DF2's lattice (a = 3.006 Å), and is 6.5 Å thick, with its lowest 50% of atoms held and Al and Ir outermost. In rev-vdW-DF2 it had the lowest surface energy, by only 1 to 3%, of 8 endings of 5 low-index faces that aren't polar, each in its smallest cell, at chemical potentials midway between those of the film's equilibria with its two neighbouring solids. In rev-vdW-DF2's tests of this slab with Cl, CO and an adatom, a finer k-mesh than the energies' moved an energy of adsorption by up to 0.04 eV (2.2%), a wider cell (where the site was the same) by 0.02 eV (1.0%), and more held layers by 0.08 eV (4.1%), where the percentages are of those energies' mean size.", "method": "Plane-wave PAW DFT in our DFT code. rev-vdW-DF2 made the structures and vibrations, from starts that learned potentials proposed, and r²SCAN+rVV10, optB88-vdW and RPBE are single points on those structures. optB88-vdW is close kin to rev-vdW-DF2, so their agreement shows little, and RPBE has no dispersion, so it binds large fragments too weakly. A star marks what is adsorbed. Each fragment is alone in its cell on a clean face, where a film that grows is crowded and rough. Energies are electronic, with no zero-point energy unless they say so. The slab is Al32Ir32, with its lowest 32 atoms held, in a cell of 1.02 nm² by 25 Å, with a dipole correction. Its k-mesh is 2×2 shifted for structures and 3×3 for energies, which are extrapolated from a Gaussian smearing of 0.2 eV. Each energy had a search for lower electronic states. rev-vdW-DF2's also tested for a magnet, and the other methods have spin only where it found one. Wavenumbers are with the slab held still, so by the reduced mass the stretch of a bond to one of its atoms is too low, by up to about half where that atom is much the lighter. Reactants and products are each at their lowest found, and apart, from runs that aren't among those timed here. Atoms count as bonded within 1.22 times the sum of their covalent radii plus 0.1 Å, and hollows of different stacking aren't told apart.", "search": "The learned potential PET-MAD began 18 scans and 40 guesses with the bonds half made, and refined the lowest, which it also tried at 24 other places. Another learned potential climbed from 32 copies of the lowest tops. DFT tried 2 of the lowest paths, and a lower one may exist. Moves between sites and conformers are taken to be faster than the step. One calculator jumped between all these structures, which is the likely cause of any warning on its trajectory's energy.", "known_errors": ["Against 15 barriers of small molecules on Ru, Rh, Ir and NiAl, derived from measurements (three are those of functionals that match molecular beams, one of them RPBE), the mean absolute error was 0.41 eV (46% of the mean size) in rev-vdW-DF2, 0.50 (55%) in r²SCAN+rVV10, 0.35 (39%) in optB88-vdW and 0.16 (18%) in RPBE. On average rev-vdW-DF2 put the 7 from the gas 0.56 eV (77%) too low, the 5 splittings on the surface 0.29 eV (31%) too low and the 3 recombinations 0.28 eV (22%) too high. In rev-vdW-DF2, 29 differences between them of over 0.2 eV (0.87 on average) were 58% off, and 86% had the right sign. So rev-vdW-DF2 missed our pass mark (0.2 eV and 25%, with differences under 50% off and 85% right in sign). RPBE met it. Trends between faces are barely tested. No measured case had a halogen, a precursor or a large ligand, or was on Mo or a silicide.", "In all 26 whole reactions that were checked against tabulated enthalpies (of metal halides, carbonyls and RuO₄), all four methods put the way from the gaseous precursor to the film too far uphill, by a mean 1.6 to 1.9 eV a molecule (47% to 57% of the mean size). Their spread doesn't show this error, and how it's shared among the steps is unknown.", "A random 162 steps were searched again on PET-MAD alone, about three times as hard and from another seed. In rev-vdW-DF2 its top was over 0.1 eV lower (about 14% of a typical barrier) in 24, and that much higher in 11. Only 10 of the lower ones were converged saddles that lead to the products, and those were at most 0.5 eV lower.", "As a test of the program alone, VASP made r²SCAN+rVV10 single points on the same structures for 1099 steps of smaller fragments without spin. Its barriers differed from our DFT code's by a mean 0.004 eV (0.6% of their mean size), and by at most 0.03."], "outcome": "The top is a saddle that was converged on DFT's forces, with a negative curvature along its mode. DFT relaxations from its two sides gave the structures before and after it. Those could stop at 0.05 eV/Å, so either may be a shelf and no true minimum.", "top_above_the_reactants_eV": {"rev-vdW-DF2": 2.38, "r²SCAN+rVV10": 2.66, "optB88-vdW": 2.39, "RPBE": 2.43, "range": "0.28 eV, 11% of their mean size (0.28 eV without RPBE)"}, "reaction_energy_eV": {"rev-vdW-DF2": 2.41, "r²SCAN+rVV10": 2.7, "optB88-vdW": 2.41, "RPBE": 2.47, "range": "0.29 eV, 12% of their mean size (0.29 eV without RPBE)", "signs": "agree"}, "rates": {"about": "By transition-state theory, at kT/h over the highest in free energy of the top and the two sides, with no tunnelling, diffusion or count of equivalent paths. Where two fragments meet, a constant is per site, and is to be multiplied by both coverages. The adsorbate's atoms vibrate harmonically on a rigid slab, with imaginary modes and those under 50 cm⁻¹ raised to that, which understates the entropy of what is loosely bound.", "°C": [200, 300, 400], "forward": {"rev-vdW-DF2_zero_point_change_to_the_top_eV": 0.0, "rev-vdW-DF2_prefactor_over_the_top_at_300_°C_per_s": "3.6e+12", "log10_rate_constant_per_s": {"rev-vdW-DF2": [-12.8, -8.3, -5.2], "r²SCAN+rVV10": [-15.8, -10.8, -7.3], "optB88-vdW": [-12.9, -8.5, -5.3], "RPBE": [-13.4, -8.8, -5.6], "range": [3.0, 2.5, 2.1], "range_without_RPBE": [3.0, 2.5, 2.1]}}, "backward": {"rev-vdW-DF2_zero_point_change_to_the_top_eV": 0.02, "rev-vdW-DF2_prefactor_over_the_top_at_300_°C_per_s": "1.3e+12", "log10_rate_constant_per_s": {"rev-vdW-DF2": [12.3, 12.3, 12.2], "r²SCAN+rVV10": [12.4, 12.4, 12.3], "optB88-vdW": [12.1, 12.1, 12.1], "RPBE": [12.4, 12.4, 12.3], "range": [0.3, 0.3, 0.2], "range_without_RPBE": [0.3, 0.3, 0.2]}}}, "in_rev-vdW-DF2": {"apart": {"AlCl*": "Al to 2 Al and 2 Ir", "H*": "H to 1 Ir", "Al*": "Al to 2 Al and 2 Ir", "HCl*": "no bond to the slab"}, "along_the_path": {"before": {"eV_against_the_top_on_the_structures_mesh": -2.21, "parting_Al1–Cl2_Å": 2.1, "forming_Cl2–H3_Å": 3.07, "bonded": "Al to 2 Al and 2 Ir; H to 1 Ir"}, "top": {"eV_against_the_top_on_the_structures_mesh": 0.0, "parting_Al1–Cl2_Å": 3.34, "forming_Cl2–H3_Å": 1.32, "bonded": "Al to 2 Al and 2 Ir"}, "after": {"eV_against_the_top_on_the_structures_mesh": -0.03, "parting_Al1–Cl2_Å": 4.44, "forming_Cl2–H3_Å": 1.34, "bonded": "Al to 2 Al and 2 Ir"}}, "at_the_top": {"bonds_to_the_slab_Å": {"Al1–Ir(s)": [2.41, 2.42], "Al1–Al(s)": [2.87, 2.87]}, "own_bonds_Å": {"Cl2–H3": 1.32}, "bader_charge_e": 1.16, "bader_charges_e": {"Al1": 1.24, "Cl2": -0.36, "H3": 0.28}, "work_function_eV": {"clean": 5.22, "with_it": 4.97}, "d_band_centre_of_the_bonded_atoms_when_clean_eV": -1.69, "largest_move_of_a_slab_atom_Å": 0.14, "wavenumbers_cm-1": "18i 21 65 148 222 312 317 362 2435", "structure_Å": "Al1 0.00 0.00 1.71; Cl2 -1.55 -2.24 3.64; H3 -1.77 -2.52 2.37; Al(s) -1.80 1.29 -0.11; Al(s) 1.82 -1.26 -0.11; Ir(s) 0.89 1.26 -0.15; Ir(s) -0.87 -1.23 -0.17"}}, "notes": ["In rev-vdW-DF2, r²SCAN+rVV10, RPBE the top lies below the reactants or the products, so the barrier is only the rise to the higher of those."], "run_times": ["a search for a fragment's poses with the learned potential PET-MAD (66 atoms): 222 s on 16 vCPUs (Intel Xeon).", "a search for a step's saddles with the learned potential PET-MAD (67 atoms): 681 s on 16 vCPUs (AMD EPYC).", "rev-vdW-DF2 search for a saddle and its ends in our DFT code, with the learned potential PET-MAD choosing the steps, 2 runs (67 atoms): 550 to 2,119 s each on 16 vCPUs (AMD EPYC, Intel Xeon).", "rev-vdW-DF2 relaxation of a slab in our DFT code (64 atoms): 18 s on 16 vCPUs (AMD EPYC).", "rev-vdW-DF2 single point on a slab in our DFT code, with a search for lower electronic states, 3 runs (64 to 67 atoms): 13 to 293 s each on 16 vCPUs (AMD EPYC, Intel Xeon).", "r²SCAN+rVV10 single point on a slab in our DFT code, with a search for lower electronic states, 2 runs (64 to 67 atoms): 79 to 86 s each on 16 vCPUs (AMD EPYC).", "optB88-vdW single point on a slab in our DFT code, with a search for lower electronic states, 2 runs (64 to 67 atoms): 30 to 41 s each on 16 vCPUs (AMD EPYC).", "RPBE single point on a slab in our DFT code, with a search for lower electronic states, 2 runs (64 to 67 atoms): 19 to 24 s each on 16 vCPUs (AMD EPYC).", "searches for saddles and their ends with a learned potential, and not DFT (67 atoms): 7 s on one shared H100.", "rev-vdW-DF2 force constants of an adsorbate by finite differences in our DFT code (67 atoms): 343 s on 16 vCPUs (Intel Xeon)."]}